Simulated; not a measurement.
{"material": "amorphous SiO₂/largely crystalline HfO₂ with an oxide layer of 50% Lu and 50% Ti", "family": "dipole layers between amorphous silica and largely crystalline hafnia", "design": {"dopant": "Lu", "codopant": "Ti", "share": 50}, "added_cations_1e14_per_cm2": {"Lu": 3.63, "Ti": 3.63}, "method": "Learned potentials made this structure. NEP89 quenched the two films, and PET-MAD relaxed them, and then, with every mass set to 25 u, melted the middle of the stack at 5000 K, held it at 3200 K for 4.5 ps, cooled it to 1400 K in 9 ps and then to 100 K, and relaxed it. r²SCAN at 500 eV (PAW, Γ point, dipole correction) then relaxed it for up to 12 steps, towards 0.12 eV/Å. Atoms tagged 0 stayed where the potentials put them, and those tagged 2 moved as one body. The undoped stacks' and crystalline oxides' values were calculated beforehand in the DFT code, with the same PAW files. A threshold shift is the vacuum step of a blank, which is the same stack with a layer of HfO₂, less this stack's.", "check_against_measurements": "This method missed its check: for six elements, differences between mean shifts were 0.32 V off, where 0.25 was allowed and predicting no change gives 0.44. That supports a large change's direction, and not its size. The other quantities are unchecked. No measured shift was compared for Lu. Measured with Ti alone, in other stacks: about +0.25 V for 1 nm of its oxide (Maeng et al., Applied Physics Letters 96, 082905, 2010).", "limits": "There is no silicon channel, gate metal or fixed charge, and the layer was put at the interface by hand. The potentials have no explicit long-range electrostatics. PET-MAD's energies favour large dipoles more than r²SCAN's do, so it probably exaggerates differences between layers. The slab's free faces can set its gap. The melt's height is fixed by an assumed volume for each oxide, which the added thickness mostly repeats.", "note": "This is one small glass. Its step scatters from glass to glass by 0.6 to 1.2 V, depending on the layer, so only the mean of many is a prediction. A state's shares are as the DFT code divides it among the atoms, and another division would give other shares.", "zero_of_the_shifts": "The blank only adds HfO₂ to HfO₂, which should shift nothing, yet its vacuum step lies 0.26 ± 0.05 V from that of the stack with no layer, for an unknown cause. So the zero of these shifts is unsure by about that much, and those from the blank were mostly more negative than the measured ones. This layer's mean shift is negative from the blank and positive from the stack with no layer, so the calculation doesn't show which way it moves a threshold.", "threshold_shift_of_all_cells_V": {"mean": -0.128, "standard_error": 0.069, "cells": 127, "mean_from_the_stack_with_no_layer": 0.135}, "r2SCAN": {"vacuum_step_hafnia_less_silica_eV": -0.805, "slab_gap_eV": 3.134, "highest_filled_state_shares": {"Si": 0.01, "O": 0.92, "Hf": 0.02, "Ti": 0.0, "Lu": 0.05}, "lowest_empty_state_shares": {"Si": 0.0, "O": 0.2, "Hf": 0.02, "Ti": 0.77, "Lu": 0.01}, "threshold_shift_V": -0.735, "largest_force_left_eV_per_angstrom": 0.078, "dopants": {"Lu": {"effective_coordination_number": 5.15, "oxygen_bond_angstrom": 2.198, "share_of_its_oxygens_on_Si": 0.43, "share_of_its_oxygens_on_Hf": 0.48}, "Ti": {"effective_coordination_number": 3.88, "oxygen_bond_angstrom": 1.823, "share_of_its_oxygens_on_Si": 0.5, "share_of_its_oxygens_on_Hf": 0.29}}, "Si_O_Si_bridges": 40, "oxygens_on_one_Si": 16, "O_O_bonds": 0}, "structure_from_the_learned_potentials": {"cell_angstrom": [10.5, 10.5, 30.0], "elements": "Si O Si O O O O Si Si Si O Si Si O O O O O Si O O O Si Si O O Si O O Si Si O Si O O O O O Si O O Si O O O O O Si Si O O O O Si Si O O O O O O Si Si O O O O Si O Si O O O Hf Hf O Hf Hf O Hf Hf O O O O O O O O O Hf Hf Hf O O O O O O O Hf Hf Hf Hf O O O O Hf O O O Hf O O Hf O O O O O Hf O O O O O Hf O O O O Hf O Hf Hf Hf Hf O O O O O Hf O Ti Ti O O O O O Ti O O O Lu Ti O Lu O Lu O Lu O O", "tags": "1111100100001101100111010101011000010011100001010010110000011100101110112221112112112111112221111212111212121111121222121121221211121111121112211111111111111111111111", "positions_angstrom": [[6.401, 7.052, 9.942], [9.706, 8.81, 14.974], [1.457, 4.364, 10.904], [0.404, 0.983, 12.874], [7.462, 0.012, 10.585], [4.228, 0.771, 6.38], [3.615, 0.023, 8.734], [0.411, 7.011, 10.445], [8.544, 1.323, 6.496], [1.654, 8.799, 7.0], [7.317, 7.693, 6.477], [6.32, 3.353, 6.532], [9.784, 2.02, 13.753], [7.156, 2.929, 10.564], [10.498, 6.438, 8.921], [9.941, 8.046, 11.144], [1.593, 5.425, 14.642], [3.289, 8.769, 6.831], [4.272, 9.977, 7.349], [4.622, 9.533, 11.41], [9.844, 0.26, 10.144], [7.497, 8.037, 15.832], [1.027, 1.058, 6.211], [5.885, 2.616, 9.596], [3.034, 5.487, 8.397], [5.398, 1.097, 9.922], [7.544, 6.204, 7.119], [0.443, 5.556, 11.24], [8.376, 9.32, 8.36], [4.43, 2.208, 13.395], [7.2, 2.719, 12.198], [3.107, 3.1, 7.506], [0.102, 6.146, 7.341], [7.594, 2.522, 5.947], [7.888, 10.376, 6.08], [1.786, 2.976, 15.639], [9.104, 5.886, 6.812], [1.35, 9.315, 8.542], [1.728, 1.512, 11.945], [1.97, 7.641, 10.564], [1.359, 3.073, 11.816], [2.081, 4.222, 8.041], [1.308, 1.248, 7.817], [0.946, 4.78, 7.034], [2.177, 1.953, 5.433], [3.149, 1.424, 12.71], [8.712, 1.345, 8.14], [5.835, 10.1, 10.486], [7.343, 9.203, 7.08], [6.665, 4.953, 6.539], [7.242, 4.156, 12.942], [1.139, 9.95, 5.953], [5.821, 1.935, 12.547], [3.929, 5.188, 9.754], [8.544, 0.18, 9.264], [5.803, 9.532, 7.472], [6.145, 2.661, 8.01], [0.892, 7.412, 6.692], [7.179, 6.339, 8.698], [8.549, 1.891, 12.636], [1.349, 3.755, 9.396], [8.329, 8.24, 14.36], [2.012, 0.276, 8.928], [4.918, 3.121, 5.695], [2.953, 5.026, 11.026], [10.025, 1.533, 5.851], [1.889, 0.762, 10.493], [0.767, 4.15, 15.106], [4.853, 3.876, 9.789], [3.613, 2.255, 6.206], [4.751, 6.596, 10.012], [6.174, 8.627, 9.755], [2.086, 9.611, 22.718], [9.092, 7.94, 23.849], [0.353, 5.503, 22.24], [4.206, 3.768, 13.564], [9.111, 2.545, 21.563], [0.176, 5.552, 18.184], [9.102, 4.514, 22.746], [3.868, 5.531, 18.244], [5.577, 7.885, 20.118], [7.343, 6.695, 23.976], [5.554, 9.705, 19.003], [7.38, 3.587, 21.169], [5.59, 1.547, 23.423], [2.285, 9.728, 18.849], [0.231, 8.958, 20.21], [7.198, 1.368, 17.684], [4.023, 6.398, 16.329], [7.268, 1.062, 21.438], [3.833, 0.212, 23.255], [7.334, 0.211, 23.267], [5.59, 7.948, 23.842], [5.834, 6.903, 18.089], [3.831, 3.584, 21.228], [5.59, 4.42, 19.035], [3.848, 1.047, 21.449], [3.845, 9.134, 24.559], [7.13, 3.942, 17.02], [9.093, 1.544, 23.439], [0.433, 0.472, 19.247], [2.259, 2.668, 17.524], [3.898, 0.255, 19.579], [3.853, 5.506, 22.239], [1.965, 4.514, 18.368], [2.092, 1.548, 23.421], [3.955, 6.246, 20.25], [2.081, 7.041, 22.042], [7.399, 5.29, 18.545], [2.225, 1.736, 19.578], [8.536, 9.426, 18.639], [7.3, 6.293, 20.342], [2.081, 2.593, 21.618], [5.603, 4.52, 22.736], [7.767, 9.164, 13.201], [0.332, 0.21, 23.266], [5.583, 7.04, 22.036], [3.842, 6.693, 23.979], [9.105, 1.423, 19.719], [0.338, 9.13, 24.567], [4.037, 3.767, 17.145], [7.294, 0.311, 19.454], [7.332, 9.132, 24.567], [0.406, 1.919, 17.812], [2.102, 4.518, 22.737], [0.343, 6.689, 23.985], [0.213, 9.824, 17.448], [7.358, 5.504, 22.238], [0.344, 3.578, 21.191], [3.835, 8.872, 20.619], [10.358, 3.527, 13.884], [5.592, 9.612, 22.707], [5.667, 2.761, 17.83], [0.351, 6.309, 20.183], [9.303, 8.512, 16.962], [8.97, 7.904, 20.15], [5.604, 2.642, 21.642], [2.089, 7.943, 23.847], [2.566, 10.174, 15.613], [2.459, 7.122, 18.404], [0.458, 1.017, 21.408], [9.095, 7.036, 22.041], [9.086, 9.607, 22.721], [2.051, 7.938, 20.171], [3.968, 1.208, 17.553], [5.636, 7.401, 16.182], [7.042, 5.94, 13.124], [10.281, 4.42, 16.411], [4.741, 1.451, 14.811], [8.485, 6.685, 13.814], [6.884, 6.587, 11.391], [9.143, 4.332, 18.758], [4.154, 0.187, 15.941], [3.624, 7.2, 12.817], [0.322, 7.176, 16.94], [7.281, 8.875, 20.676], [3.613, 5.585, 14.295], [3.612, 7.908, 11.297], [8.794, 6.887, 18.315], [8.992, 2.581, 17.044], [4.943, 9.013, 16.14], [9.356, 9.876, 11.96], [5.523, 1.787, 19.662], [1.888, 8.64, 16.944], [9.292, 1.564, 15.185], [5.822, 6.439, 14.436]]}, "structure_after_r2SCAN": {"cell_angstrom": [10.5, 10.5, 30.0], "elements": "Si O Si O O O O Si Si Si O Si Si O O O O O Si O O O Si Si O O Si O O Si Si O Si O O O O O Si O O Si O O O O O Si Si O O O O Si Si O O O O O O Si Si O O O O Si O Si O O O Hf Hf O Hf Hf O Hf Hf O O O O O O O O O Hf Hf Hf O O O O O O O Hf Hf Hf Hf O O O O Hf O O O Hf O O Hf O O O O O Hf O O O O O Hf O O O O Hf O Hf Hf Hf Hf O O O O O Hf O Ti Ti O O O O O Ti O O O Lu Ti O Lu O Lu O Lu O O", "tags": "1111100100001101100111010101011000010011100001010010110000011100101110112221112112112111112221111212111212121111121222121121221211121111121112211111111111111111111111", "positions_angstrom": [[6.403, 7.028, 9.946], [9.644, 8.778, 14.554], [1.512, 4.338, 10.922], [0.543, 0.901, 12.814], [7.446, 0.056, 10.541], [4.228, 0.771, 6.38], [3.615, 0.023, 8.734], [0.41, 6.955, 10.449], [8.544, 1.323, 6.496], [1.654, 8.799, 7.0], [7.317, 7.693, 6.477], [6.32, 3.353, 6.532], [9.88, 1.88, 13.625], [7.215, 2.889, 10.501], [10.498, 6.438, 8.921], [9.916, 7.962, 11.145], [1.675, 5.27, 14.296], [3.289, 8.769, 6.831], [4.272, 9.977, 7.349], [4.594, 9.55, 11.37], [9.852, 0.189, 10.144], [7.498, 7.949, 15.603], [1.027, 1.058, 6.211], [5.893, 2.615, 9.588], [3.034, 5.487, 8.397], [5.371, 1.108, 9.902], [7.544, 6.204, 7.119], [0.452, 5.493, 11.234], [8.376, 9.32, 8.36], [4.6, 2.084, 13.268], [7.325, 2.536, 12.1], [3.107, 3.1, 7.506], [0.102, 6.146, 7.341], [7.594, 2.522, 5.947], [7.888, 10.376, 6.08], [1.955, 2.831, 15.266], [9.104, 5.886, 6.812], [1.35, 9.315, 8.542], [1.853, 1.463, 11.93], [1.958, 7.604, 10.55], [1.552, 3.038, 11.828], [2.081, 4.222, 8.041], [1.308, 1.248, 7.817], [0.946, 4.78, 7.034], [2.177, 1.953, 5.433], [3.289, 1.307, 12.655], [8.712, 1.345, 8.14], [5.835, 10.117, 10.483], [7.343, 9.203, 7.08], [6.665, 4.953, 6.539], [7.418, 3.91, 12.937], [1.139, 9.95, 5.953], [5.968, 1.71, 12.43], [3.946, 5.197, 9.746], [8.544, 0.18, 9.264], [5.803, 9.532, 7.472], [6.145, 2.661, 8.01], [0.892, 7.412, 6.692], [7.179, 6.339, 8.698], [8.664, 1.677, 12.495], [1.394, 3.743, 9.412], [8.235, 8.119, 14.1], [2.012, 0.276, 8.928], [4.918, 3.121, 5.695], [2.988, 5.061, 11.039], [10.025, 1.533, 5.851], [1.925, 0.749, 10.476], [0.886, 3.992, 14.817], [4.886, 3.896, 9.804], [3.613, 2.255, 6.206], [4.741, 6.622, 9.991], [6.218, 8.61, 9.819], [2.292, 9.325, 22.342], [9.298, 7.654, 23.472], [0.559, 5.217, 21.864], [4.431, 3.656, 13.308], [9.32, 2.279, 21.192], [0.421, 5.405, 17.819], [9.308, 4.228, 22.37], [4.007, 5.23, 17.936], [5.787, 7.634, 19.775], [7.549, 6.409, 23.6], [5.77, 9.451, 18.656], [7.58, 3.317, 20.799], [5.797, 1.262, 23.046], [2.509, 9.44, 18.492], [0.442, 8.706, 19.864], [7.36, 1.103, 17.327], [4.069, 6.172, 16.073], [7.504, 0.789, 21.058], [4.04, -0.074, 22.879], [7.541, -0.074, 22.891], [5.796, 7.662, 23.466], [5.996, 6.681, 17.759], [4.034, 3.316, 20.846], [5.804, 4.185, 18.657], [4.06, 0.78, 21.085], [4.051, 8.848, 24.182], [7.353, 3.697, 16.682], [9.299, 1.258, 23.062], [0.643, 0.202, 18.869], [2.439, 2.416, 17.142], [4.107, -0.007, 19.223], [4.059, 5.221, 21.862], [2.144, 4.223, 18.044], [2.298, 1.262, 23.044], [4.145, 5.992, 19.883], [2.288, 6.755, 21.666], [7.625, 5.069, 18.169], [2.411, 1.456, 19.233], [8.814, 9.227, 18.285], [7.519, 6.04, 19.966], [2.288, 2.313, 21.248], [5.809, 4.234, 22.359], [7.586, 8.981, 12.943], [0.538, -0.076, 22.889], [5.79, 6.754, 21.66], [4.049, 6.407, 23.603], [9.309, 1.258, 19.262], [0.544, 8.844, 24.191], [4.22, 3.516, 16.799], [7.502, 0.058, 19.08], [7.538, 8.847, 24.191], [0.648, 1.608, 17.42], [2.308, 4.232, 22.361], [0.549, 6.403, 23.609], [0.493, 9.539, 17.056], [7.564, 5.218, 21.862], [0.556, 3.304, 20.825], [4.045, 8.61, 20.267], [10.354, 3.414, 13.685], [5.798, 9.327, 22.33], [5.863, 2.526, 17.456], [0.523, 6.067, 19.843], [9.538, 8.334, 16.565], [9.186, 7.645, 19.786], [5.809, 2.367, 21.272], [2.295, 7.657, 23.471], [2.644, 10.131, 15.289], [2.49, 6.781, 18.083], [0.618, 0.74, 21.027], [9.302, 6.751, 21.664], [9.292, 9.321, 22.345], [2.241, 7.69, 19.833], [4.125, 0.965, 17.247], [5.702, 7.204, 15.952], [7.137, 5.691, 13.004], [10.48, 4.222, 16.168], [4.955, 1.394, 14.704], [8.527, 6.544, 13.668], [6.887, 6.395, 11.326], [9.362, 4.156, 18.456], [4.261, -0.003, 15.633], [3.668, 7.251, 12.8], [0.526, 6.982, 16.458], [7.5, 8.615, 20.3], [3.703, 5.441, 14.018], [3.6, 7.934, 11.262], [9.018, 6.684, 17.913], [9.179, 2.351, 16.927], [4.77, 8.725, 15.97], [9.364, 9.794, 11.968], [5.722, 1.54, 19.296], [2.198, 8.356, 16.555], [9.414, 1.378, 15.037], [5.9, 6.23, 14.266]]}, "run_times": ["melt and quench of 2 cells with the learned potential PET-MAD, 64 runs (166 atoms): 2,174 to 5,168 s each on 4 vCPUs (AMD EPYC, Intel Xeon).", "r²SCAN relaxation, 128 runs (166 atoms): 127 to 1,199 s each on 16 vCPUs (AMD EPYC, Intel Xeon).", "HSE06 single point, 3 runs (166 atoms): 508 to 997 s each on 16 vCPUs (AMD EPYC, Intel Xeon)."]}